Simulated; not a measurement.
{"series": "A molecule breaks one of a surface atom's bonds (the etchant: HF; the proton's relay: H₂O; the surface: Si(100)-(2×1), with one H on each dimer atom; the site: 1; the bond: to *Si (a back bond); the atom's end groups: F; the atom's bonds to the solid: 3)", "what_changes": "the dopant", "about": "These values are gathered from the members' own records, and the series may have further members that aren't given here. A pair of members is compared in the methods that have both. The methods disagree on it if two put it in opposite orders, each by more than any stated margin, and it's otherwise too close to tell if one is within that margin. Signs are counted likewise. A percentage is null where the mean size is within the margin. Agreement between methods doesn't show that they're right.", "quantities": [{"quantity": "the barrier from the lowest earlier minimum on the surface to the saddle, in eV", "methods_and_checks": ["Plane-wave PAW DFT on slabs in VASP 6.6.1, with no zero-point terms. A learned potential proposed the structures, r²SCAN+rVV10 converged them, and any other method is a single point on those. Where 17 saddles from the same search were set against experiments, mostly for small molecules on silicon and metals, r²SCAN+rVV10's energy from the gas was off by 0.38 eV on average (70% of their mean size), and too low in 16. Against seven measured activation energies of eliminations from silanes, halodisilanes and germanes in the gas, r²SCAN+rVV10 with zero-point terms was off by 0.18 eV on average (8%), and missed our mark on the changes between like reactions (0.28 eV off, or about 100% of their mean size). On those molecules ωB97M-V (7%) and CCSD(T) (5%) met our marks. The highest step of one atom's removal didn't predict the measured activation energies of eight whole etches of Si and SiO₂, and missed our mark. Three of those, all by halogens or their atoms, had a stage for which no path to a stable product was found, and the other five were off by 0.8 eV on average (about 80%). These checks, and any counts of repeated searches, are from calculations in our DFT code, another code. The quickest 26 of 28 steps that were searched afresh in both codes had the same sort of outcome, though in one a search found only a part of the path. Their r²SCAN+rVV10 barriers and other energies differed by a mean 0.018 eV (under 2%), and by at most 0.05 eV but for two reaction energies (0.13 and 0.28 eV), whose searches probably found different products. The other 2 weren't compared. RPBE has no dispersion term, so can put a state that dispersion binds, as it does a large adsorbed molecule, far too high. The methods' agreement is therefore also counted without it. One dopant atom in so small a slab is very heavy doping (about 2% of its Si atoms), with no depletion layer. Where its carrier leaves the band for the reacting site, the k-mesh is coarse: in our DFT code a finer one lowered two such barriers on B-doped Si by 0.09 eV (6%). "], "agreement": {"margin": 0.03, "all methods but RPBE": {"on_each_pair's_order": {"agree": 1, "disagree": 0}}, "all methods": {"on_each_pair's_order": {"agree": 1, "disagree": 0}}, "HSE06-D3(BJ) against r²SCAN+rVV10": {"on_each_pair's_order": {"agree": 1, "disagree": 0}, "mean_difference": 0.275, "mean_absolute_difference_as_percent_of_the_mean_size": 24.8}, "rev-vdW-DF2 against r²SCAN+rVV10": {"on_each_pair's_order": {"agree": 1, "disagree": 0}, "mean_difference": 0.005, "mean_absolute_difference_as_percent_of_the_mean_size": 1.4}, "RPBE against r²SCAN+rVV10": {"on_each_pair's_order": {"agree": 1, "disagree": 0}, "mean_difference": 0.17, "mean_absolute_difference_as_percent_of_the_mean_size": 15.3}}}, {"quantity": "the largest rise on the whole way from the reactants to the products, any desorption included, in eV", "methods_and_checks": ["Plane-wave PAW DFT on slabs in VASP 6.6.1, with no zero-point terms. A learned potential proposed the structures, r²SCAN+rVV10 converged them, and any other method is a single point on those. Where 17 saddles from the same search were set against experiments, mostly for small molecules on silicon and metals, r²SCAN+rVV10's energy from the gas was off by 0.38 eV on average (70% of their mean size), and too low in 16. Against seven measured activation energies of eliminations from silanes, halodisilanes and germanes in the gas, r²SCAN+rVV10 with zero-point terms was off by 0.18 eV on average (8%), and missed our mark on the changes between like reactions (0.28 eV off, or about 100% of their mean size). On those molecules ωB97M-V (7%) and CCSD(T) (5%) met our marks. The highest step of one atom's removal didn't predict the measured activation energies of eight whole etches of Si and SiO₂, and missed our mark. Three of those, all by halogens or their atoms, had a stage for which no path to a stable product was found, and the other five were off by 0.8 eV on average (about 80%). These checks, and any counts of repeated searches, are from calculations in our DFT code, another code. The quickest 26 of 28 steps that were searched afresh in both codes had the same sort of outcome, though in one a search found only a part of the path. Their r²SCAN+rVV10 barriers and other energies differed by a mean 0.018 eV (under 2%), and by at most 0.05 eV but for two reaction energies (0.13 and 0.28 eV), whose searches probably found different products. The other 2 weren't compared. RPBE has no dispersion term, so can put a state that dispersion binds, as it does a large adsorbed molecule, far too high. The methods' agreement is therefore also counted without it. One dopant atom in so small a slab is very heavy doping (about 2% of its Si atoms), with no depletion layer. Where its carrier leaves the band for the reacting site, the k-mesh is coarse: in our DFT code a finer one lowered two such barriers on B-doped Si by 0.09 eV (6%). "], "agreement": {"margin": 0.03, "all methods but RPBE": {"on_each_pair's_order": {"agree": 1, "disagree": 0}}, "all methods": {"on_each_pair's_order": {"agree": 1, "disagree": 0}}, "HSE06-D3(BJ) against r²SCAN+rVV10": {"on_each_pair's_order": {"agree": 1, "disagree": 0}, "mean_difference": 0.275, "mean_absolute_difference_as_percent_of_the_mean_size": 24.8}, "rev-vdW-DF2 against r²SCAN+rVV10": {"on_each_pair's_order": {"agree": 1, "disagree": 0}, "mean_difference": 0.005, "mean_absolute_difference_as_percent_of_the_mean_size": 1.4}, "RPBE against r²SCAN+rVV10": {"on_each_pair's_order": {"agree": 1, "disagree": 0}, "mean_difference": 0.17, "mean_absolute_difference_as_percent_of_the_mean_size": 15.3}}}, {"quantity": "the saddle's energy from the gas, in eV"}, {"quantity": "the adsorption energy, in eV", "methods_and_checks": ["Plane-wave PAW DFT on slabs in VASP 6.6.1, with no zero-point terms. A learned potential proposed the structures, r²SCAN+rVV10 converged them, and any other method is a single point on those. Where 17 saddles from the same search were set against experiments, mostly for small molecules on silicon and metals, r²SCAN+rVV10's energy from the gas was off by 0.38 eV on average (70% of their mean size), and too low in 16. Against seven measured activation energies of eliminations from silanes, halodisilanes and germanes in the gas, r²SCAN+rVV10 with zero-point terms was off by 0.18 eV on average (8%), and missed our mark on the changes between like reactions (0.28 eV off, or about 100% of their mean size). On those molecules ωB97M-V (7%) and CCSD(T) (5%) met our marks. The highest step of one atom's removal didn't predict the measured activation energies of eight whole etches of Si and SiO₂, and missed our mark. Three of those, all by halogens or their atoms, had a stage for which no path to a stable product was found, and the other five were off by 0.8 eV on average (about 80%). These checks, and any counts of repeated searches, are from calculations in our DFT code, another code. The quickest 26 of 28 steps that were searched afresh in both codes had the same sort of outcome, though in one a search found only a part of the path. Their r²SCAN+rVV10 barriers and other energies differed by a mean 0.018 eV (under 2%), and by at most 0.05 eV but for two reaction energies (0.13 and 0.28 eV), whose searches probably found different products. The other 2 weren't compared. RPBE has no dispersion term, so can put a state that dispersion binds, as it does a large adsorbed molecule, far too high. The methods' agreement is therefore also counted without it. One dopant atom in so small a slab is very heavy doping (about 2% of its Si atoms), with no depletion layer. Where its carrier leaves the band for the reacting site, the k-mesh is coarse: in our DFT code a finer one lowered two such barriers on B-doped Si by 0.09 eV (6%). "], "agreement": {"margin": 0.03, "all methods but RPBE": {"on_each_pair's_order": {"agree": 0, "disagree": 0, "too_close_to_tell": 1}}, "all methods": {"on_each_pair's_order": {"agree": 0, "disagree": 0, "too_close_to_tell": 1}}, "HSE06-D3(BJ) against r²SCAN+rVV10": {"on_each_pair's_order": {"agree": 0, "disagree": 0, "too_close_to_tell": 1}, "mean_difference": 0.11, "mean_absolute_difference_as_percent_of_the_mean_size": 11.6}, "rev-vdW-DF2 against r²SCAN+rVV10": {"on_each_pair's_order": {"agree": 0, "disagree": 0, "too_close_to_tell": 1}, "mean_difference": 0.075, "mean_absolute_difference_as_percent_of_the_mean_size": 7.9}, "RPBE against r²SCAN+rVV10": {"on_each_pair's_order": {"agree": 0, "disagree": 0, "too_close_to_tell": 1}, "mean_difference": 0.67, "mean_absolute_difference_as_percent_of_the_mean_size": 70.9}}}, {"quantity": "the reaction energy, in eV", "methods_and_checks": ["Plane-wave PAW DFT on slabs in VASP 6.6.1, with no zero-point terms. A learned potential proposed the structures, r²SCAN+rVV10 converged them, and any other method is a single point on those. Where 17 saddles from the same search were set against experiments, mostly for small molecules on silicon and metals, r²SCAN+rVV10's energy from the gas was off by 0.38 eV on average (70% of their mean size), and too low in 16. Against seven measured activation energies of eliminations from silanes, halodisilanes and germanes in the gas, r²SCAN+rVV10 with zero-point terms was off by 0.18 eV on average (8%), and missed our mark on the changes between like reactions (0.28 eV off, or about 100% of their mean size). On those molecules ωB97M-V (7%) and CCSD(T) (5%) met our marks. The highest step of one atom's removal didn't predict the measured activation energies of eight whole etches of Si and SiO₂, and missed our mark. Three of those, all by halogens or their atoms, had a stage for which no path to a stable product was found, and the other five were off by 0.8 eV on average (about 80%). These checks, and any counts of repeated searches, are from calculations in our DFT code, another code. The quickest 26 of 28 steps that were searched afresh in both codes had the same sort of outcome, though in one a search found only a part of the path. Their r²SCAN+rVV10 barriers and other energies differed by a mean 0.018 eV (under 2%), and by at most 0.05 eV but for two reaction energies (0.13 and 0.28 eV), whose searches probably found different products. The other 2 weren't compared. RPBE has no dispersion term, so can put a state that dispersion binds, as it does a large adsorbed molecule, far too high. The methods' agreement is therefore also counted without it. One dopant atom in so small a slab is very heavy doping (about 2% of its Si atoms), with no depletion layer. Where its carrier leaves the band for the reacting site, the k-mesh is coarse: in our DFT code a finer one lowered two such barriers on B-doped Si by 0.09 eV (6%). "], "agreement": {"margin": 0.03, "all methods but RPBE": {"on_each_pair's_order": {"agree": 1, "disagree": 0}}, "all methods": {"on_each_pair's_order": {"agree": 1, "disagree": 0}}, "HSE06-D3(BJ) against r²SCAN+rVV10": {"on_each_pair's_order": {"agree": 1, "disagree": 0}, "mean_difference": 0.225, "mean_absolute_difference_as_percent_of_the_mean_size": 26.5}, "rev-vdW-DF2 against r²SCAN+rVV10": {"on_each_pair's_order": {"agree": 1, "disagree": 0}, "mean_difference": 0.14, "mean_absolute_difference_as_percent_of_the_mean_size": 16.5}, "RPBE against r²SCAN+rVV10": {"on_each_pair's_order": {"agree": 1, "disagree": 0}, "mean_difference": 0.52, "mean_absolute_difference_as_percent_of_the_mean_size": 61.2}}}]}